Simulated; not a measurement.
{"formula": "Ce5Al", "space_group": "P6/mmm", "property": "relaxed structure and formation energy", "method": {"name": "r²SCAN", "program": "dft", "known_error": "On alloys and other crystals with few anions or none in our tests, it missed measured formation enthalpies by 0.05 eV per atom and volumes by 1.5% on average. Its competing phases and elements may have used any of our builds. Put on one zero, their energies agreed within 0.13 meV per atom in nine of ten, but about one magnetic run in fifty ended in another state."}, "notes": ["A learned potential took the relaxation's first steps, and DFT finished it. No distortion of lower symmetry was looked for, except any that an order of spins or orbitals brings, so the crystal may be unstable against one.", "The hull is built from a list of measured and predicted phases of these elements, in the same method. Most of those were relaxed by a learned potential and then loosely by DFT, which in a few left the potential's cell as it was.", "The states at the Fermi level are averaged over about 0.1 eV.", "A label such as Ce1 counts that element's sites, in the structure's order.", "The formation energy is relative to fcc Ce and fcc Al.", "Our list of phases has no other structure of this formula, so none was compared.", "r²SCAN leaves the 4f electron of trivalent Ce at the Fermi level, which can make an insulator a metal. A partly filled 4f shell has several states in r²SCAN, and a calculation can end in one that is up to 0.1 eV per atom above the lowest.", "r²SCAN can give a metal moments that are too large, or that the real one lacks, and can choose the wrong order.", "The moment on Ce is the spin alone, without the orbital moment, which opposes the spin and is usually larger."], "caution": "Some of these results are doubtful; see the notes after them.", "values": {"formation_energy_eV_per_atom": -0.134, "energy_above_hull_meV_per_atom": 19, "cohesive_energy_eV_per_atom": 4.04, "band_gap_eV": 0.0, "states_at_fermi_level_per_eV_per_atom": 1.82, "unenhanced_sommerfeld_coefficient_mJ_per_K2_per_mol_of_atoms": 4.29, "density_g_per_cm3": 7.72, "volume_Å3_per_atom": 26.08, "magnetic_order": "antiferromagnetic", "kind_of_order_is_decided_in_this_method": true, "net_moment_μB_per_formula_unit": 0.0, "dimensions_of_bonding": 3, "is_polar": false, "nearest_neighbours_Å": {"Ce–Ce": 2.93, "Ce–Al": 3.32}, "neighbours": {"Ce1": "2 Al at 3.38 Å and 12 Ce at 3.55 Å", "Ce2": "8 Ce (4 at 2.93 to 2.99 and 4 at 3.55 to 3.83 Å) and 3 Al at 3.32 Å", "Al": "14 Ce (12 at 3.32 and 2 at 3.38 Å)"}, "lowest_mixture_of_other_formulas": [{"formula": "Ce3Al", "space_group": "Pm-3m", "share_of_atoms": 0.667, "formation_energy_eV_per_atom": -0.229, "structure_is_from": "the Materials Project"}, {"formula": "Ce", "share_of_atoms": 0.333}], "energy_above_that_mixture_meV_per_atom": 19}, "structure": {"cell": {"a": 5.17, "c": 6.759}, "sites": [["Ce", "1a", 0, 0, 0], ["Ce", "4h", "1/3", "2/3", 0.2836], ["Al", "1b", 0, 0, 0.5]], "relaxed_in": "r²SCAN", "before_relaxation": {"source": "a calculated one from the Alexandria database", "space_group": "P6/mmm", "cell": {"a": 5.106, "c": 6.615}, "sites": [["Ce", "1a", 0, 0, 0], ["Ce", "4h", "1/3", "2/3", 0.2768], ["Al", "1b", 0, 0, 0.5]]}}, "notes_on_the_results": {"notes": ["The Ce₃Al in the mixture lies 18 meV per atom below a measured form, which is in space group P6_3/mmc (COD 1540060).", "The relaxed crystal is itself among the listed phases, one from Alexandria.", "In its magnetic order, a distortion shifts atoms by up to 0.02 Å, which is averaged out in the structure that is given."]}, "run_times": {"relaxation_and_ground_state": ["The learned potential PET-MAD, first guess at the structure, which DFT may not use (6 atoms): 17 s on 4 vCPUs (AMD EPYC).", "r²SCAN single point, 2 runs (6 atoms): 10 s (384 k-points, light settings) and 13 s (100 k-points, spin-polarised) on 4 vCPUs (Intel Xeon).", "r²SCAN single point, 2 runs (12 atoms, 192 k-points, spin-polarised, light settings): 12 to 21 s each on 16 vCPUs (Intel Xeon).", "r²SCAN relaxation, 2 runs (spin-polarised): 55 s (6 atoms, 384 k-points, 6 steps) and 2.6 min (12 atoms, 147 k-points, 8 steps) on 16 vCPUs (Intel Xeon).", "r²SCAN single point, 10 runs (spin-polarised): from 62 s to 3.8 min (both of those: 12 atoms, 192 k-points, light settings) on 4 vCPUs (Intel Xeon), summing to 18 min.", "r²SCAN single point, 5 runs (12 atoms, spin-polarised): from 35 s to 2.4 min (both of those: 192 k-points, light settings) on 16 vCPUs (Intel Xeon), summing to 7.0 min.", "r²SCAN single point with band energies (12 atoms, 400 k-points, bands at 87 k-points, spin-polarised): 3.7 min on 16 vCPUs (Intel Xeon).", "Together these used 5.2 vCPU-hours."]}}